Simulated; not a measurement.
{"formula": "TlGaSe2", "space_group": "C2/c", "property": "relaxed structure and ground state", "method": {"name": "r²SCAN0", "program": "dft", "in_general": "The crystal is relaxed with density functional theory in a plane-wave PAW code, using r²SCAN0, a hybrid of r²SCAN with a quarter of exact exchange, with spin. DFT starts from a learned potential's guess (PET-MAD or PET-OMat) where that lies near the starting structure, and from the starting structure too where the guess goes far. A few collinear magnetic orders are tried wherever a moment survives, and the relaxation keeps the starting symmetry unless such an order lowers it. All this is at 0 K, for perfectly ordered crystals, without zero-point energy, spin–orbit coupling, a Hubbard U or long-range dispersion forces. Here r²SCAN relaxes each crystal first and searches its magnetic orders. r²SCAN0 then relaxes it again on a coarser k-mesh, and its energy is corrected to the usual mesh by the change that r²SCAN shows between the two. In HSE06, where we tested it, that leaves an error of about 2 meV per atom in an insulator, and up to 20 in a metal. Where both functionals give a crystal no moments and a gap of over 0.15 eV, and r²SCAN shows that the coarser mesh displaces its structure, that is corrected in the same way.", "caveats": ["Here k is in the reciprocal axes of the conventional cell. r²SCAN0 is meant for wide gaps. In our tests, those that it put under 5 eV were 0.8 eV too wide on average.", "Spin–orbit coupling, which is left out, may narrow this gap. In our tests on 202 insulators with thallium, pooled over methods from PBE and r²SCAN to hybrids and G₀W₀, it took 0.15 eV off the gap in the median, and up to 1.0."]}, "structure": {"cell": {"a": 10.839, "b": 10.795, "c": 15.832, "beta": 99.73}, "sites": [["Tl", "8f", 0.0521, 0.2031, 0.3921], ["Tl", "8f", 0.2298, 0.4255, 0.1186], ["Ga", "8f", 0.1014, 0.1905, 0.664], ["Ga", "8f", 0.1448, 0.4378, 0.8381], ["Se", "4e", 0, 0.4295, 0.25], ["Se", "4e", 0, 0.9473, 0.25], ["Se", "8f", 0.0483, 0.3093, 0.9315], ["Se", "8f", 0.2128, 0.0725, 0.5719], ["Se", "8f", 0.242, 0.1865, 0.248]], "relaxed_in": "r²SCAN0", "starting_structure": "a measured one from the Crystallography Open Database", "before_relaxation": {"space_group": "C2/c", "cell": {"a": 10.779, "b": 10.776, "c": 15.663, "beta": 99.99}, "sites": [["Tl", "8f", 0.0353, 0.1891, 0.386], ["Tl", "8f", 0.2156, 0.4377, 0.1136], ["Ga", "8f", 0.1, 0.191, 0.662], ["Ga", "8f", 0.145, 0.438, 0.839], ["Se", "4e", 0, 0.426, 0.25], ["Se", "4e", 0, 0.946, 0.25], ["Se", "8f", 0.048, 0.312, 0.938], ["Se", "8f", 0.207, 0.062, 0.571], ["Se", "8f", 0.238, 0.19, 0.248]]}}, "values": {"volume_Å3_per_atom": 28.53, "density_g_per_cm3": 6.29, "formation_energy_eV_per_atom": -0.767, "band_gap_eV": 2.88, "least_direct_gap_eV": 2.97, "magnetic_order": "none"}, "measured": ["Measured at an unlisted temperature: a = 10.779 Å, b = 10.776 Å, c = 15.663 Å and β = 99.99° (Johnsen et al., Chemistry of Materials, 2011; COD 4000782). The relaxed volume is 1.9% larger. In the measured cell, the relaxed fractional coordinates put every atom within 0.25 Å of its measured place."], "notes_on_the_results": {"notes": ["Relaxed TlGaSe₂: space group C2/c, 32 atoms in the primitive cell, 28.53 Å³ per atom, 6.29 g/cm³", "Neighbours: Tl1 has 7 Se at 3.30 to 3.57 Å [1 more Se at 4.24 Å]. Tl2 has 7 Se at 3.28 to 3.67 Å [1 more Se at 4.14 Å]. Ga1 and Ga2 have 4 Se at 2.39 to 2.41 Å [GaSe₄ tetrahedron, angles 105 to 114°]. Se1, Se2 and Se5 have 2 Ga at 2.39 to 2.40 Å (104 to 106° apart) and 4 Tl at 3.28 to 3.57 Å. Se3 and Se4 have 2 Ga at 2.39 to 2.41 Å (104 to 107° apart) and 3 Tl at 3.37 to 3.67 Å. The shortest Ga–Ga distance is 3.77 Å, Tl–Ga 3.83 Å and Tl–Tl 3.84 Å.", "DFT ends in this structure both from the starting structure and from a learned potential's guess. Those two relaxations were in r²SCAN, from whose result r²SCAN0 went on.", "Formation energy: −0.767 eV per atom, from hcp Tl (space group P6_3/mmc), α-Ga (space group Cmce) and trigonal Se (space group P3_121).", "Magnetism: no moments.", "r²SCAN had relaxed the crystal to 28.62 Å³ per atom.", "Band gap (r²SCAN0): 2.88 eV, indirect, from Γ to a point near k = (0.01, 0.32, 0.01). At their nearest, the two edges' k-points lie 0.19 Å⁻¹ apart. The least direct gap is 2.97 eV, at a point near k = (0.01, 0.15, 0.01). Spin–orbit coupling, which is left out, may narrow this gap. In our tests on 202 insulators with thallium, pooled over methods from PBE and r²SCAN to hybrids and G₀W₀, it took 0.15 eV off the gap in the median, and up to 1.0. On this structure r²SCAN's gap is 1.74 eV, and its least direct gap is 1.83 eV. Here k is in the reciprocal axes of the conventional cell. r²SCAN0 is meant for wide gaps. In our tests, those that it put under 5 eV were 0.8 eV too wide on average."]}, "run_times": {"this_calculation": ["The learned potential PET-MAD, first guess at the structure, which DFT may not use (32 atoms): 17 s on 4 vCPUs (Intel Xeon).", "r²SCAN single point, 3 runs (32 atoms): from 20 s (16 k-points, spin-polarised) to 59 s (48 k-points) on 16 vCPUs, summing to 1.7 min.", "r²SCAN single point (32 atoms, 9 k-points): 13 s on 4 vCPUs (AMD EPYC).", "r²SCAN relaxation, 4 runs (32 atoms): from 18 s (9 k-points, 7 steps) to 1.9 min (16 k-points, 10 steps) on 16 vCPUs (AMD EPYC), summing to 3.5 min.", "r²SCAN0 relaxation (32 atoms, 9 k-points, 7 steps): 2.2 min on 32 vCPUs (AMD EPYC).", "r²SCAN single point with band energies, 3 runs (32 atoms, 16 k-points): from 21 s (bands at 23 k-points) to 42 s (bands at 42 k-points) on 16 vCPUs (AMD EPYC), summing to 98 s.", "r²SCAN0 single point with band energies (32 atoms, 9 k-points, bands at 2 k-points): 53 s on 32 vCPUs (AMD EPYC).", "Together these used 3.5 vCPU-hours."]}}